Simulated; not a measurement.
{"formula": "Cs3Ho2TmSe6", "space_group": "C2/m", "property": "effective masses", "method": {"name": "r²SCAN+rVV10 without spin–orbit coupling or phonons, as the bare bands' conductivity masses, averaged over each edge's carriers at 300 K", "program": "Our DFT code and BoltzTraP2 26.3.1", "known_error": "We have no test with 4f electrons in the core, and in our tests against HSE06 with spin–orbit coupling, r²SCAN's mean masses were 8% off for the electrons of 12 semiconductors and 13% off for the holes of nine, which were mostly too light."}, "notes": ["A carrier's mass is the harmonic mean over directions.", "The distance to the next band is the least at one k-point, among the states within 0.1 eV of the edge.", "Real 4f levels, which are left out, can lie within the gap, and then take the place of a band edge.", "Coordinates of k are in the reciprocal axes of the conventional cell.", "The remaining notes are on the crystal's structure and ground state.", "Ho and Tm are calculated as trivalent, with their 4f electrons held in the core, so those moments and levels are left out. Their PAW files are pslibrary's, regenerated with an added f projector that was set by agreement with VASP.", "Tm's empty 4f level may really lie below the conduction band, and narrow the gap.", "The gap in r²SCAN+rVV10 is usually too narrow, unless a real 4f level lies inside it."], "values": {"electron_mass_mₑ": 0.45, "electron_masses_by_direction_mₑ": {"along b": 0.42, "along a": 0.42, "normal to the ab plane": 0.54}, "electron_density_of_states_mass_mₑ": 1.1, "effective_density_of_conduction_states_at_300_K_per_cm3": 3e+19, "conduction_bottom_at": "zone-boundary point k = (0, 1, 0)", "distance_to_the_next_conduction_band_eV": 0.52, "hole_mass_mₑ": 0.75, "hole_masses_by_direction_mₑ": {"along b": 0.54, "along a": 0.54, "normal to the ab plane": 4.1}, "hole_density_of_states_mass_mₑ": 1.5, "effective_density_of_valence_states_at_300_K_per_cm3": 4.5e+19, "valence_top_at": "Γ", "distance_to_the_next_valence_band_eV": 0.0}, "structure": {"cell": {"a": 7.224, "b": 12.515, "c": 8.646, "beta": 106.17}, "sites": [["Cs", "2a", 0, 0, 0], ["Cs", "4g", 0, 0.3327, 0], ["Ho", "4h", 0, 0.1666, 0.5], ["Tm", "2d", 0, 0.5, 0.5], ["Se", "4i", 0.2306, 0, 0.6855], ["Se", "8j", 0.2274, 0.3344, 0.6852]], "relaxed_in": "r²SCAN+rVV10", "starting_structure": "a calculated one from the Alexandria database"}, "ground_state": {"method": "r²SCAN+rVV10", "program": "our DFT code", "energy_above_hull_meV_per_atom": 2, "magnetic_order_without_4f_moments": "none"}, "notes_on_the_results": {"notes": ["Two bands meet at the valence top, to within 5 meV."]}, "run_times": {"this_property": ["Our DFT code, r²SCAN+rVV10 single point with band energies, 6 runs (12 atoms, 30 k-points): from 11 s (bands at 46 k-points) to 39 s (bands at 320 k-points) on 16 vCPUs (Intel Xeon), summing to 2.8 min.", "BoltzTraP2, band interpolation and Boltzmann transport (12 atoms, 6 bands, 612 irreducible k-points): 46 s on 4 vCPUs (AMD EPYC).", "Together these used 48 vCPU-minutes."]}}